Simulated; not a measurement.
{"formula": "ScHfZn6", "space_group": "Amm2", "property": "relaxed structure and formation energy", "method": {"name": "r²SCAN", "program": "dft", "known_error": "On alloys and other crystals with few anions or none in our tests, it missed measured formation enthalpies by 0.05 eV per atom and volumes by 1.5% on average. Its competing phases and elements may have used one too. Put on one zero, their energies agreed within 0.13 meV per atom in nine of ten, but about one magnetic run in fifty ended in another state."}, "notes": ["A learned potential took the relaxation's first steps, and DFT finished it. No distortion of lower symmetry was looked for, except any that an order of spins or orbitals brings, so the crystal may be unstable against one.", "The values with spin–orbit coupling rest on a further run, with no atom moved. All the others leave it out.", "The hull is built from a list of measured and predicted phases of these elements, in the same method. Most of those were relaxed by a learned potential and then loosely by DFT, which in a few left the potential's cell as it was.", "In our tests the cohesive energies of 22 transition metals missed by 0.4 eV per atom on average, and a compound carries its elements' errors in proportion.", "The states at the Fermi level are averaged over about 0.1 eV.", "A label such as Zn1 counts that element's sites, in the structure's order.", "The formation energy is relative to hcp Sc (ferromagnetic in r²SCAN, unlike the real metal; the moments lower that metal by about 40 meV per Sc atom), hcp Hf and hcp Zn.", "Our list of phases has no other structure of this formula, so none was compared."], "structure": {"cell": {"a": 4.277, "b": 6.168, "c": 9.644}, "sites": [["Sc", "2a", 0, 0, 0], ["Hf", "2b", 0.5, 0, 0.2806], ["Zn", "2a", 0, 0, 0.4672], ["Zn", "2b", 0.5, 0, 0.8094], ["Zn", "4d", 0, 0.212, 0.731], ["Zn", "4e", 0.5, 0.2136, 0.5494]], "relaxed_in": "r²SCAN", "before_relaxation": {"source": "a calculated one from the Open Quantum Materials Database", "space_group": "Amm2", "cell": {"a": 4.304, "b": 6.254, "c": 9.652}, "sites": [["Sc", "2a", 0, 0, 0], ["Hf", "2b", 0.5, 0, 0.2734], ["Zn", "2a", 0, 0, 0.4609], ["Zn", "2b", 0.5, 0, 0.8082], ["Zn", "4d", 0, 0.2115, 0.7292], ["Zn", "4e", 0.5, 0.213, 0.543]]}}, "values": {"formation_energy_eV_per_atom": -0.288, "energy_above_hull_meV_per_atom": 15, "cohesive_energy_eV_per_atom": 2.69, "band_gap_eV": 0.0, "states_at_fermi_level_per_eV_per_atom": 0.37, "unenhanced_sommerfeld_coefficient_mJ_per_K2_per_mol_of_atoms": 0.88, "density_g_per_cm3": 8.04, "volume_Å3_per_atom": 15.9, "magnetic_order": "none", "formation_energy_with_spin_orbit_eV_per_atom": -0.287, "band_gap_with_spin_orbit_eV": 0.0, "states_at_fermi_level_with_spin_orbit_per_eV_per_atom": 0.37, "dimensions_of_bonding": 3, "is_polar": true, "nearest_neighbours_Å": {"Zn–Zn": 2.62, "Hf–Zn": 2.79, "Sc–Zn": 2.81}, "neighbours": {"Sc": "12 Zn at 2.81 to 3.10 Å and 2 Hf at 3.45 Å", "Hf": "12 Zn at 2.79 to 3.10 Å and 2 Sc at 3.45 Å", "Zn1": "8 Zn (4 at 2.63, 2 at 2.86 and 2 at 2.89 Å), 2 Hf at 2.79 Å and 2 Sc at 3.10 Å [anticuboctahedron]", "Zn2": "8 Zn (4 at 2.62, 2 at 2.83 and 2 at 2.91 Å), 2 Sc at 2.82 Å and 2 Hf at 3.10 Å [anticuboctahedron]", "Zn3": "7 Zn at 2.62 to 2.89 Å, 2 Hf at 2.82 Å and 2 Sc at 2.85 and 2.91 Å", "Zn4": "7 Zn at 2.63 to 2.91 Å, 2 Sc at 2.81 Å and 2 Hf at 2.85 and 2.91 Å"}, "lowest_mixture_of_other_formulas": [{"formula": "HfZn2", "space_group": "Fd-3m", "share_of_atoms": 0.375, "formation_energy_eV_per_atom": -0.288, "structure_is_from": "the Materials Project"}, {"formula": "ScZn3", "space_group": "Pnma", "share_of_atoms": 0.312, "formation_energy_eV_per_atom": -0.359, "structure_is_by_analogy": true}, {"formula": "Sc3Zn17", "space_group": "Im-3", "share_of_atoms": 0.312, "formation_energy_eV_per_atom": -0.263, "structure_is_from": "the Materials Project"}], "energy_above_that_mixture_meV_per_atom": 15}, "notes_on_the_results": {"notes": ["No lower state came from starting with parallel or opposed spins."]}, "run_times": {"relaxation_and_ground_state": ["The learned potential PET-MAD, first guess at the structure, which DFT may not use (8 atoms): 10 s on 4 vCPUs (Intel Xeon).", "r²SCAN single point, 8 runs (8 atoms): from 14 s (256 k-points, light settings) to 36 s (672 k-points) on 4 vCPUs, summing to 2.9 min.", "r²SCAN single point, 5 runs (16 atoms, spin-polarised, light settings): from 16 s to 24 s (both of those: 128 k-points) on 16 vCPUs (AMD EPYC), summing to 95 s.", "r²SCAN relaxation, 2 runs (8 atoms, 6 steps): 14 s (300 k-points) and 28 s (672 k-points) on 16 vCPUs (AMD EPYC).", "r²SCAN single point with band energies (8 atoms, 336 k-points, bands at 297 k-points): 18 s on 16 vCPUs (AMD EPYC).", "r²SCAN single point with density of states (8 atoms, 175 k-points, 1,400-point k-mesh for the density of states): 9 s on 16 vCPUs (AMD EPYC).", "r²SCAN+SOC single point with density of states (8 atoms, 175 k-points, 1,400-point k-mesh for the density of states): 46 s on 16 vCPUs (AMD EPYC).", "Together these used 68 vCPU-minutes."]}}